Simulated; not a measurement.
{"formula": "CaLaBiTe", "space_group": "R3m", "property": "orbital make-up of the electronic states", "method": {"name": "r²SCAN+rVV10, with Löwdin's projections of the states", "program": "our DFT code", "known_error": "In our tests on 61 crystals, our DFT code and VASP agreed within 0.05 eV on a centre and 1 point on a share nine times in ten, but another choice of orbitals often changes a share by 10 to 60% of itself, and typically moves a centre by 0.1 eV, or by 0.3 for an early metal's d and 0.7 for a metal's p."}, "notes": ["Our DFT code projects the states on free atoms' orbitals, made orthogonal by Löwdin's method, and our own script averages over energy, so counts and shares are approximate.", "A shell's centre is the mean energy of the middle 80% of its filled states, over all its element's atoms, and its marks are the means around their 10% and 90% points. Its count includes its share of the bonds, so a formally empty shell has one too.", "Energies are from the valence-band top, and states are counted down to −12 eV, or −17 for La 5d, Bi 6s, Bi 6p, Te 5s and Te 5p. A shell may have gaps between its marks, so its centre is a mean and needn't be a level. Weight in a distant band can pull a mark far out, and the centre too.", "The shares of the highest filled and the lowest empty state are means over any states that are degenerate with them. Those within 0.3 eV can differ, since a flatter band nearby can outweigh that state.", "The rest of the states lies in shells that aren't named, such as most elements' outer s, or in no orbital, as between the atoms. Most metals' empty p shells aren't projected on, so their neighbours' counts and shares take in part of that weight.", "The empty d shell of Ca is projected on for the shares, and not for the counts.", "The d shells of Ca and La are wide enough to take in part of the neighbours' states, so their weight in the filled states can be too high.", "The f shell of La is empty in the free atom, so its count is mixed in from other states, and its weight in the filled states depends much on the projection.", "r²SCAN puts the empty f levels of La too low, so their share of the lowest empty states can be too high.", "These states are calculated without spin–orbit coupling, which would split Bi 6p and Te 5p, and could mix or swap the make-up of the band edges.", "The remaining notes are on the crystal's structure and ground state.", "The ground state's two gaps alone don't show whether spin–orbit coupling has inverted the bands.", "Without spin–orbit coupling, the gap in r²SCAN+rVV10 of a compound of Pb, Bi or Po can be far wider than the real one, as it is in PbTe and Bi₂Te₃.", "With spin–orbit coupling a gap in r²SCAN+rVV10 is usually too narrow, unless the bands are inverted, so it needn't be nearer the real one than the gap without."], "structure": {"cell": {"a": 4.63, "c": 22.344}, "sites": [["Ca", "3a", 0, 0, 0], ["La", "3a", 0, 0, 0.4948], ["Bi", "3a", 0, 0, 0.7472], ["Te", "3a", 0, 0, 0.2498]], "relaxed_in": "r²SCAN+rVV10", "starting_structure": "a calculated one from the Alexandria database"}, "values": {"filled_shells": {"La 5d": {"electrons_per_atom": 1.9, "centre_eV": null, "lower_mark_eV": null, "upper_mark_eV": -0.7}, "La 4f": {"electrons_per_atom": 0.2, "centre_eV": -1.15, "lower_mark_eV": -3.8, "upper_mark_eV": -0.4}, "Bi 6s": {"electrons_per_atom": 1.7, "centre_eV": -9.81, "lower_mark_eV": -10.0, "upper_mark_eV": -9.6}, "Bi 6p": {"electrons_per_atom": 4.2, "centre_eV": -1.16, "lower_mark_eV": -2.4, "upper_mark_eV": -0.6}, "Te 5s": {"electrons_per_atom": 1.7, "centre_eV": -11.03, "lower_mark_eV": -11.2, "upper_mark_eV": -10.8}, "Te 5p": {"electrons_per_atom": 4.9, "centre_eV": -2.71, "lower_mark_eV": -3.5, "upper_mark_eV": -1.5}}, "shares_within_0.3_eV_of_the_valence_band_top_percent": {"Bi 6p": 53, "Te 5p": 16, "La 5d": 14, "La 4f": 8, "Ca 3d": 6, "the rest": 2}, "shares_within_0.3_eV_of_the_conduction_band_bottom_percent": {"La 5d": 59, "Ca 3d": 26, "Bi 6p": 5, "La 4f": 3, "Te 5p": 2, "the rest": 5}, "shares_of_the_highest_filled_state_percent": {"Bi 6p": 55, "Te 5p": 19, "La 5d": 12, "La 4f": 11, "Ca 3d": 2, "the rest": 1}, "shares_of_the_lowest_empty_state_percent": {"La 5d": 62, "Ca 3d": 29, "Bi 6p": 3, "La 4f": 1, "the rest": 5}}, "ground_state": {"method": "r²SCAN+rVV10", "program": "our DFT code", "energy_above_hull_meV_per_atom": 68, "magnetic_order": "none"}, "notes_on_the_results": {"notes": ["Part of La 5d lies far down, among the s bands, which pull its lower mark down to −8.0 eV, and can pull its centre too, which comes out at −2.24 eV, so neither is given as a value."]}, "run_times": {"this_property": ["Our DFT code, r²SCAN+rVV10 single point with density of states, 2 runs (4 atoms, 8×8×8 k-mesh, 14×14×14 k-mesh for the density of states): 19 to 20 s each on 16 vCPUs (AMD EPYC).", "Of these, the runs added for the analysis of the shells (methods run: r²SCAN+rVV10) used 5.3 vCPU-minutes.", "Of these, the runs added for the analysis of the band edges (methods run: r²SCAN+rVV10) used 5.1 vCPU-minutes.", "A calculation may also rest on runs that weren't added for it."]}}